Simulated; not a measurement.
{"formula": "Cs4Zn2PbSn", "space_group": "Amm2", "property": "electric field gradients and quadrupole couplings", "method": {"name": "r²SCAN", "program": "dft", "known_error": "In our tests on 74 crystals, 83 quadrupole couplings of various elements lay typically 10% from the measured ones, and within 25% four times in five, though small ones can be far off."}, "notes": ["The gradients are for atoms at rest. Vzz is the tensor's principal value of largest size. A coupling is the size of eQVzz/h, for the isotope's tabulated quadrupole moment Q (Stone, IAEA, INDC(NDS)-0833, 2021). A site's number counts its element's sites in the structure's order.", "Spin–orbit coupling is left out, which can move the gradients at and beside Pb and Sn. In our tests it moved some heavy elements' by next to nothing, and Bi's in Bi₂Se₃ by over half.", "We haven't compared a gradient at Pb with measurement, so the known error doesn't cover it."], "caution": "The crystal's structure or ground state is in some doubt; see the notes after the results.", "values": {"sites": {"Cs1": {"Vzz_1e21_V_per_m2": -2.79, "asymmetry": 0.17, "isotope": "133Cs", "quadrupole_coupling_size_MHz": 0.232, "highest_NQR_line_MHz": 0.049}, "Cs2": {"Vzz_1e21_V_per_m2": -3.33, "asymmetry": 0.13, "isotope": "133Cs", "quadrupole_coupling_size_MHz": 0.276, "highest_NQR_line_MHz": 0.059}, "Zn": {"Vzz_1e21_V_per_m2": -12.3, "asymmetry": 0.39, "Vzz_axis": "along its bonds to Pb and Sn", "isotope": "67Zn", "quadrupole_coupling_size_MHz": 36.4, "highest_NQR_line_MHz": 10.6}, "Pb": {"Vzz_1e21_V_per_m2": 7.46, "asymmetry": 0.55}, "Sn": {"Vzz_1e21_V_per_m2": 2.2, "asymmetry": 0.68}}}, "structure": {"cell": {"a": 7.12, "b": 12.13, "c": 8.283}, "sites": [["Cs", "4d", 0, 0.1638, 0], ["Cs", "4e", 0.5, 0.1653, 0.3258], ["Zn", "4c", 0.2528, 0, 0.6663], ["Pb", "2a", 0, 0, 0.4325], ["Sn", "2b", 0.5, 0, 0.8948]], "relaxed_in": "r²SCAN", "starting_structure": "a calculated one from the Open Quantum Materials Database"}, "ground_state": {"method": "r²SCAN", "program": "dft", "energy_above_hull_meV_per_atom": 0, "magnetic_order": "none"}, "notes_on_the_results": {"notes": ["The remaining notes are on the crystal's structure and ground state.", "Spin–orbit coupling narrows the gap in r²SCAN little, if at all. In our tests on such compounds of Pb, Bi or Po, that gap was typically 20 to 30% narrower than HSE06's, which may itself be too wide."]}, "run_times": {"this_property": ["r²SCAN single point with electric field gradients (8 atoms, 120 k-points): 15 s on 4 vCPUs (AMD EPYC)."]}}